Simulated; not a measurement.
{"formula": "LaSnOSe2", "space_group": "P4/nmm", "property": "Bader charges", "method": {"name": "r²SCAN+rVV10, with Bader's analysis of the density", "program": "our DFT code", "known_error": "In our tests on over 100 crystals, our DFT code's and VASP's mean charges of an element differed by 0.01 e in the median, and by about 0.3 e at most, in perchlorates, where our DFT code's match a calculation with all the electrons."}, "notes": ["Sites are numbered by element in the order of the structure's list, and are given only where an element's atoms differ by 0.05 e or more.", "A Bader charge is not an oxidation state: in a salt it's usually smaller, and in an alloy it also counts how the atoms share the space.", "Our own script averages the atoms' charges, and gives any maximum of the density on a bond between two like atoms of a non-metal or metalloid to those atoms.", "Electrons between the atoms, as in an electride, count as an atom's unless the density has a maximum there.", "The values leave out spin–orbit coupling."], "structure": {"origin_choice": 2, "cell": {"a": 4.018, "c": 14.625}, "sites": [["La", "2c", 0.25, 0.25, 0.0859], ["Sn", "2c", 0.25, 0.25, 0.6323], ["O", "2a", 0.75, 0.25, 0], ["Se", "2c", 0.25, 0.25, 0.4012], ["Se", "2c", 0.25, 0.25, 0.8058]], "relaxed_in": "r²SCAN+rVV10", "starting_structure": "a calculated one from the Alexandria database"}, "values": {"mean_charges_e": {"La": 2.04, "Sn": 1.1, "O": -1.33, "Se": -0.9}, "charges_of_unlike_sites_e": {"Se1": -0.77, "Se2": -1.04}, "mean_basin_volumes_Å3": {"La": 19.4, "Sn": 21.3, "O": 12.8, "Se": 32.3}}, "ground_state": {"method": "r²SCAN+rVV10", "program": "our DFT code", "energy_above_hull_meV_per_atom": 36, "magnetic_order": "none"}, "run_times": {"this_property": ["Our DFT code, r²SCAN+rVV10 single point with Bader charges (10 atoms, 392 k-points): 34 s on 4 vCPUs (AMD EPYC)."]}}